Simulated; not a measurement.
{"formula": "K3Dy2YO6", "space_group": "C2/m", "property": "effective masses", "method": {"name": "r²SCAN without spin–orbit coupling or phonons, as the bare bands' conductivity masses, averaged over each edge's carriers at 300 K", "program": "Our DFT code and BoltzTraP2 26.3.1", "known_error": "We have no test with 4f electrons in the core, and in our tests against HSE06 with spin–orbit coupling, r²SCAN's mean masses were 8% off for the electrons of 12 semiconductors and 13% off for the holes of nine, which were mostly too light."}, "notes": ["A carrier's mass is the harmonic mean over directions.", "The distance to the next band is the least at one k-point, among the states within 0.1 eV of the edge.", "Real 4f levels, which are left out, can lie within the gap, and then take the place of a band edge.", "Coordinates of k are in the reciprocal axes of the conventional cell.", "The remaining notes are on the crystal's structure and ground state.", "Dy is calculated as trivalent, with its 4f electrons held in the core, so their moment and levels are left out. Its PAW file is pslibrary's, regenerated with an added f projector that was set by agreement with VASP.", "The gap in r²SCAN is usually too narrow, but the 4f levels that are left out, above all Pr's and Tb's, can really lie inside a wide gap, and make the real one narrower still."], "structure": {"cell": {"a": 5.982, "b": 10.362, "c": 6.507, "beta": 107.85}, "sites": [["K", "2a", 0, 0, 0], ["K", "4g", 0, 0.3332, 0], ["Dy", "4h", 0, 0.1667, 0.5], ["Y", "2d", 0, 0.5, 0.5], ["O", "4i", 0.2286, 0, 0.6863], ["O", "8j", 0.2288, 0.3332, 0.6862]], "relaxed_in": "r²SCAN", "starting_structure": "a calculated one from the Alexandria database"}, "values": {"electron_mass_mₑ": 0.68, "electron_masses_by_direction_mₑ": {"at 2° from the normal to the ab plane": 0.67, "across that direction": 0.68}, "electron_density_of_states_mass_mₑ": 1.5, "effective_density_of_conduction_states_at_300_K_per_cm3": 4.7e+19, "conduction_bottom_at": "zone-boundary point k = (0.5, 0.5, −0.5)", "distance_to_the_next_conduction_band_eV": 0.74, "hole_mass_mₑ": 2.3, "hole_masses_by_direction_mₑ": {"along a": 1.7, "along b": 1.8, "normal to the ab plane": 7.5}, "hole_density_of_states_mass_mₑ": 4.4, "effective_density_of_valence_states_at_300_K_per_cm3": 2.3e+20, "valence_top_at": "Γ", "distance_to_the_next_valence_band_eV": 0.0}, "ground_state": {"method": "r²SCAN", "program": "our DFT code", "energy_above_hull_meV_per_atom": 0, "magnetic_order_without_4f_moments": "none"}, "notes_on_the_results": {"notes": ["Two bands meet at the valence top, to within 5 meV."]}, "run_times": {"this_property": ["Our DFT code, r²SCAN single point with band energies, 5 runs (12 atoms, 48 k-points): from 8 s (bands at 88 k-points) to 13 s (bands at 320 k-points) on 16 vCPUs (Intel Xeon), summing to 54 s.", "BoltzTraP2, band interpolation and Boltzmann transport (12 atoms, 8 bands, 581 irreducible k-points): 8 s on 4 vCPUs (AMD EPYC).", "Together these used 15 vCPU-minutes."]}}